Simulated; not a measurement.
{"material": "amorphous SiO₂", "defect": "Sc in place of Si", "method": "These results are calculated by density functional theory, in the hybrid HSE06 unless a key names another functional. The film is modelled by 6 periodic cells, with no surface, which were chosen from 12 for a low energy, a wide gap and few dangling bonds. First the learned potential PET-MAD-S 1.6 quenched them from the melt at about 80 K/ps, with springs to keep hot anions from pairing. r²SCAN then aged each by keeping whichever of over 100 local disturbances lowered it, and r²SCAN+rVV10 relaxed it to zero stress. Plain r²SCAN then relaxed its atoms once more. Each site is a random Si atom of a cell. The film only relaxes about the defect, and isn't melted or annealed with it, so an impurity that was there during growth may be bonded otherwise. Our plane-wave PAW DFT code relaxed each charge at fixed volume and spin, first in r²SCAN (500 eV) from distorted starts and from the neighbouring charges' structures, and then in HSE06 (450 eV) from the best of those, at the k-point (¼, ¼, ¼), with Γ too for the band edges. Spin–orbit coupling and zero-point motion are left out. Charged cells have Kumagai and Oba's correction, and vertical levels that of Gake et al., both in our own code, with the film's dielectric constants from perturbation theory in r²SCAN, at Γ in one to three of its cells.", "known_error": "In our tests, mostly on vacancies, H and main-group guests in oxides and nitrides, a site's thermodynamic level in HSE06 moved by 0.05 eV in VASP at the same structures (root mean square), by 0.2 in a cell four times as large, and by 0.2 with 60% more starts, which moved a mean of six sites by 0.1. Most hardly moved, and a few by 1 eV or more. Those starts moved HSE06's vertical levels by 0.4 eV, and formation energies in both HSE06 and r²SCAN by 0.2, apart from two sites in Si₃N₄. Where we compared them, HSE06's gaps of such cells lay from about 1.5 eV under measured ones (SiO₂ and AlN) to about 1 over (Nb₂O₅), so whether a level near an edge is in a real film's gap isn't settled.", "check_against_measurements": "In HSE06, eleven vertical levels in amorphous oxides were 0.9 eV from measured absorption, photoemission and detrapping energies (root mean square), which misses our bar of 0.6, though an absorption also has the attraction that these leave out. The error in a change was 1.2 eV, against 2.1 for predicting none. HSE06's thermodynamic levels in two silicate glasses failed against redox potentials in melts: under 80% of pairs were in order, and changes were worse than predicting none. A melt compensates each charge and these cells don't, and the errors follow the defect's charge, by about 1 eV for each unit.", "warnings": ["Some of these results are doubtful; see the notes after them."], "definitions": "A level is the Fermi level at which two relaxed charges are equal in energy, whatever barrier lies between them. A vertical level keeps the atoms of its first charge, and has no attraction between electron and hole. Each method's edges are its own highest filled and lowest empty levels of the same cell with nothing added. They can be tail states, and they and the film's own traps can lie on the miscoordinated atoms that a fast quench leaves. U is the level at which a charge gains an electron less that at which it loses one. It is given only at sites where every carrier is on or beside the defect, and the spin on the Sc changes in both steps with no bond between anions made or broken, so its mean needn't be the difference of the mean levels. A carrier counts as spread if under about half of it lies in a sphere of 15 atoms' volume. So small a cell can't hold a shallow, hydrogen-like state. A state with no unpaired electron is spin-restricted. Each method has its own state of each charge, which is the lowest that it found, except that one with a spread carrier has to be 0.7 eV lower to count, and one with a carrier trapped elsewhere 0.5 eV. Charges that weren't tried can be lower, as the film itself can trap further carriers. A bond is any contact within 0.45 Å of the covalent radii's sum that no third atom bridges at over 80°. Formation energies have the Fermi level at the method's own valence edge, and exchange atoms with hcp Sc and Si. They leave out what the glass itself gained, where undoing the defect shows a gain. If the Sc held all the change, its formal valence would be the charge plus 4. An atom's spin or share is that in its Voronoi cell.", "charges_tried": ["0", "−1"], "site": "5 of 6", "place_angstrom": [10.19, 10.55, 8.15], "bonds_of_the_Si_that_was_there_in_r2scan": "O at 1.60, O at 1.61, O at 1.62, O at 1.63 Å", "the_host_cells_atoms_by_number_of_bonds_in_r2scan": {"O": {"2": 72}, "Si": {"4": 36}}, "structure_before_relaxing_made_from_the_r2scan_host": {"lattice_angstrom": [[11.877, -0.06, -0.297], [-0.068, 11.385, -0.465], [-0.317, -0.476, 11.243]], "positions_angstrom": {"O1": [5.76, 6.25, 10.24], "O2": [6.48, -0.36, 7.38], "O3": [9.84, 4.15, 0.96], "O4": [4.8, 6.81, 7.69], "O5": [5.25, 3.54, -0.12], "O6": [11.4, 9.49, 7.95], "O7": [1.22, 1.02, 10.57], "O8": [0.94, 4.47, 8.99], "O9": [3.06, 2.71, 9.34], "O10": [4.76, 6.53, 3.7], "O11": [6.75, 5.13, 1.15], "O12": [8.39, 1.08, 6.36], "O13": [3.46, 5.29, 9.33], "O14": [11.2, 0.19, 5.59], "O15": [4.84, 10.05, 8.8], "O16": [8.43, 9.53, -0.23], "O17": [0.31, 7.93, 6.27], "O18": [10.52, 5.15, 7.31], "O19": [1.69, 4.62, 3.09], "O20": [1.73, 10.85, 5.32], "O21": [11.64, 9.66, 3.37], "O22": [7.74, 4.56, 10.16], "O23": [7.79, 10.16, 4.8], "O24": [3.38, 1.71, 6.04], "O25": [1.14, 8.69, 1.66], "O26": [3.09, -0.08, 7.99], "O27": [7.16, 10.96, 9.42], "O28": [11.54, 10.78, 1.01], "O29": [11.13, 3.67, 3.34], "O30": [5.88, 9.14, 3.41], "O31": [1.48, 3.14, 5.09], "O32": [8.21, 7.13, 0.59], "O33": [2.55, 6.49, 1.58], "O34": [5.38, 1.32, 9.15], "O35": [4.0, 4.14, 4.92], "O36": [0.9, 0.68, 3.74], "O37": [10.39, 8.42, 1.27], "O38": [9.08, 2.22, 2.79], "O39": [0.43, 2.06, 1.6], "O40": [10.5, 5.2, 9.89], "O41": [5.85, 4.47, 8.34], "O42": [8.43, 3.48, 5.41], "O43": [0.14, 6.98, 8.76], "O44": [8.76, 6.06, 5.4], "O45": [2.18, 11.55, 1.0], "O46": [9.72, 10.61, 9.69], "O47": [0.37, 5.49, 5.24], "O48": [2.37, 10.06, 9.78], "O49": [11.27, 2.87, 10.47], "O50": [2.61, 6.65, 6.09], "O51": [4.87, 4.12, 2.52], "O52": [2.78, 4.05, 7.15], "O53": [8.74, 4.79, 3.16], "O54": [9.83, 7.63, 7.18], "O55": [2.08, 3.88, 0.6], "O56": [8.58, 0.67, 0.89], "O57": [3.46, 8.61, 2.96], "O58": [8.94, 10.24, 7.17], "O59": [8.21, 9.15, 2.38], "O60": [2.93, 8.65, 7.65], "O61": [7.23, 0.16, 3.11], "O62": [4.5, 8.36, 5.51], "O63": [6.49, 4.88, 4.53], "O64": [12.04, 5.45, 0.88], "O65": [10.86, 0.6, 8.24], "O66": [10.53, 2.55, 6.63], "O67": [8.22, 3.13, 7.99], "O68": [8.02, 5.79, 7.86], "O69": [1.38, 7.4, 3.87], "O70": [1.12, 1.52, 7.31], "O71": [4.06, 1.26, -0.15], "O72": [6.72, 2.42, 1.75], "Si73": [2.38, 0.64, 6.76], "Si74": [1.17, 6.89, 5.38], "Si75": [8.08, 4.83, 4.62], "Si76": [5.0, 4.93, 3.92], "Si77": [8.91, 2.57, 6.63], "Si78": [0.38, 11.02, 4.43], "Si79": [1.68, 5.13, 1.58], "Si80": [2.34, -0.01, 11.17], "Si81": [4.96, 5.73, 8.9], "Si82": [11.41, 1.22, 6.86], "Si83": [0.97, 2.71, 0.21], "Si84": [2.16, 7.78, 2.51], "Si85": [0.64, 4.23, 4.26], "Si86": [2.52, 4.12, 8.73], "Si87": [3.27, 9.99, 8.44], "Si88": [7.87, 1.35, 2.16], "Si89": [11.62, 9.34, 1.76], "Si90": [11.41, 7.98, 7.39], "Si91": [5.91, 3.77, 1.33], "Si92": [8.62, 11.03, -0.79], "Si93": [7.47, 4.44, 8.57], "Si94": [5.99, -0.18, 8.91], "Si95": [4.7, 8.15, 3.91], "Si96": [9.28, 6.15, 6.92], "Si97": [3.75, 7.59, 6.74], "Si98": [-0.37, 5.43, 8.9], "Si99": [9.73, 3.69, 2.53], "Si100": [0.83, 0.6, 2.14], "Si101": [4.27, 1.99, 10.14], "Si102": [7.25, 6.03, -0.09], "Si103": [7.87, 10.96, 6.2], "Si104": [8.8, 8.56, 1.0], "Si105": [10.65, 4.21, 11.17], "Si106": [7.23, 10.04, 3.3], "Si107": [2.95, 3.27, 5.77], "Sc108": [10.19, 10.55, 8.15]}}, "gap_in_hse06_ev": 7.45, "gap_in_r2scan_ev": 6.3, "levels": [{"charges": "0/−1", "above_valence_edge_in_hse06_ev": 2.03, "below_conduction_edge_in_hse06_ev": 5.42, "above_valence_edge_in_r2scan_ev": 1.29, "notes_on_hse06": ["Here the spin changes on the atoms beside the Sc, and hardly on the Sc itself."]}], "vertical_levels": [{"from_charge": "0", "to_charge": "−1", "above_valence_edge_in_hse06_ev": 4.12, "below_conduction_edge_in_hse06_ev": 3.33}, {"from_charge": "−1", "to_charge": "0", "above_valence_edge_in_hse06_ev": 0.69, "below_conduction_edge_in_hse06_ev": 6.76}], "states_in_hse06": [{"charge": "0", "unpaired_electrons": 1, "carriers": "on or beside the defect", "lowest_of_the_charges_tried_at_fermi_levels": "below 2.03 eV", "formation_energy_in_r2scan_ev": 2.33, "bonds_of_the_added_Sc": "O at 1.89, O at 1.95, O at 1.98, O at 1.99, O at 2.38 Å", "atoms_with_most_spin": [{"atom": "O65", "spin": 0.51, "from_the_added_atom_angstrom": 2.0, "bonds": "Si at 1.63, Sc at 1.99 Å"}, {"atom": "O58", "spin": 0.46, "from_the_added_atom_angstrom": 2.0, "bonds": "Si at 1.62, Sc at 1.98 Å"}], "other_minima": [{"uncorrected_energy_over_this_in_hse06_ev": 0.17, "unpaired_electrons": 1}], "unpaired_electrons_tried_in_either_method": [1], "starts": {"HSE06": 4, "r²SCAN": 9}, "largest_force_ev_per_angstrom": 0.019, "relaxed_positions_of_atoms_that_moved_over_0.15_angstrom": {"O2": [6.4, -0.16, 7.39], "O6": [12.0, 9.34, 7.98], "O8": [0.94, 4.29, 8.94], "O12": [8.14, 1.38, 6.19], "O14": [11.15, 0.22, 5.45], "O16": [8.02, 9.71, 0.08], "O17": [0.34, 7.7, 6.23], "O23": [7.47, 10.37, 4.76], "O25": [1.01, 8.59, 1.62], "O30": [5.73, 9.19, 3.28], "O31": [1.59, 3.02, 4.95], "O35": [4.13, 4.07, 4.96], "O36": [1.05, 0.58, 3.78], "O37": [10.26, 8.57, 1.22], "O38": [8.92, 2.37, 2.85], "O39": [0.6, 2.03, 1.69], "O40": [10.53, 5.05, 9.83], "O42": [8.53, 3.81, 5.5], "O43": [0.36, 6.79, 8.8], "O44": [8.8, 6.37, 5.48], "O46": [9.66, 10.32, 10.05], "O47": [0.49, 5.32, 5.23], "O48": [2.49, 10.0, 9.87], "O49": [11.24, 2.74, 10.56], "O53": [8.91, 5.0, 3.23], "O54": [10.06, 7.78, 7.42], "O56": [8.47, 0.91, 0.83], "O58": [8.92, 10.54, 6.84], "O59": [8.17, 9.12, 2.58], "O61": [7.15, 0.19, 2.98], "O63": [6.57, 5.07, 4.48], "O65": [10.62, 0.46, 8.08], "O67": [8.29, 3.28, 8.03], "O68": [8.13, 5.96, 7.94], "O69": [1.34, 7.26, 3.81], "O72": [6.58, 2.49, 1.77], "Si74": [1.23, 6.74, 5.32], "Si75": [8.16, 5.11, 4.65], "Si77": [8.88, 2.74, 6.61], "Si82": [11.3, 1.15, 6.77], "Si85": [0.7, 4.11, 4.18], "Si88": [7.76, 1.46, 2.15], "Si90": [11.77, 7.88, 7.46], "Si92": [8.51, 11.06, -0.66], "Si93": [7.54, 4.59, 8.58], "Si96": [9.37, 6.34, 6.99], "Si103": [7.69, 11.25, 6.07], "Si104": [8.64, 8.65, 1.11], "Si106": [7.08, 10.1, 3.24], "Sc108": [10.19, 10.0, 8.27]}}, {"charge": "−1", "unpaired_electrons": 0, "lowest_of_the_charges_tried_at_fermi_levels": "above 2.03 eV", "formation_energy_in_r2scan_ev": 3.63, "correction_included_in_hse06_ev": 0.35, "bonds_of_the_added_Sc": "O at 1.91, O at 1.93, O at 1.93, O at 1.97 Å", "unpaired_electrons_tried_in_either_method": [0], "starts": {"HSE06": 1, "r²SCAN": 7}, "largest_force_ev_per_angstrom": 0.039, "relaxed_positions_of_atoms_that_moved_over_0.15_angstrom": {"O2": [6.34, -0.25, 7.31], "O6": [11.83, 9.37, 8.0], "O10": [4.63, 6.62, 3.8], "O16": [8.1, 9.7, -0.03], "O17": [0.31, 7.78, 6.25], "O23": [7.62, 10.21, 4.78], "O25": [1.01, 8.62, 1.65], "O26": [2.95, -0.08, 8.06], "O27": [7.14, 10.88, 9.29], "O30": [5.7, 9.23, 3.36], "O31": [1.62, 3.08, 4.98], "O37": [10.26, 8.59, 1.25], "O39": [0.6, 2.07, 1.69], "O42": [8.25, 3.54, 5.44], "O43": [0.3, 6.82, 8.77], "O46": [9.62, 10.71, 10.13], "O47": [0.44, 5.36, 5.24], "O51": [4.75, 4.36, 2.49], "O54": [9.99, 7.63, 7.33], "O56": [8.05, 0.92, 0.78], "O57": [3.32, 8.66, 2.98], "O58": [8.77, 10.21, 7.09], "O59": [8.07, 9.09, 2.48], "O62": [4.41, 8.48, 5.54], "O63": [6.53, 5.1, 4.4], "O65": [10.85, 0.86, 8.23], "O66": [10.47, 2.57, 6.38], "O70": [1.09, 1.58, 7.17], "O72": [6.59, 2.62, 2.09], "Si88": [7.7, 1.45, 2.23], "Si90": [11.61, 7.92, 7.46], "Si91": [5.85, 3.89, 1.41], "Si92": [8.43, 11.14, -0.7], "Si95": [4.57, 8.25, 3.93], "Si104": [8.65, 8.65, 1.04], "Sc108": [10.24, 10.49, 8.31]}}], "notes_on_the_results": {"warnings": ["HSE06 often shares a hole between two O in silica, as at five of our six sites of Al there, where spin resonance finds it on one."]}}